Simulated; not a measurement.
{"formula": "SrNpVO6", "space_group": "P312", "property": "electric field gradients and quadrupole couplings", "method": {"name": "r²SCAN+U (U = 1 eV on Np and 1 eV on V)", "program": "dft", "known_error": "In our tests on 74 crystals, none a known magnet or with a U, 83 quadrupole couplings lay typically 10% from the measured ones, but small ones can be far off, and in four salts with nearly degenerate d orbitals Fe's Mössbauer splittings were mostly 1.6 to 3 times too large."}, "notes": ["The gradients are for atoms at rest. Vzz is the tensor's principal value of largest size. A coupling is the size of eQVzz/h, for the isotope's tabulated quadrupole moment Q (Stone, IAEA, INDC(NDS)-0833, 2021).", "Spin–orbit coupling is left out, which can move the gradients at and beside Np. In our tests it moved some heavy elements' by next to nothing, and Bi's in Bi₂Se₃ by over half.", "The gradients are those of the magnetic state, whose order, uneven filling of the orbitals or slight distortion can give a site a gradient or an asymmetry that the structure's symmetry forbids. Where it makes a site's atoms differ, the largest is given. An NQR line leaves out the hyperfine field of that order, which would split it.", "The remaining notes are on the crystal's structure and ground state.", "The ground state's moments on neptunium are the spins alone, without the orbital moments that spin–orbit coupling brings. The real moments on neptunium, and their order, may be quite different, or they may vanish.", "In our tests on oxides, the gap in r²SCAN with a U missed measured ones by 0.5 eV on average, and was about as often too wide as too narrow.", "r²SCAN+U can choose the wrong magnetic order, or give one to a crystal that really has none."], "caution": "Some of these results are doubtful; see the notes after them.", "structure": {"cell": {"a": 5.354, "c": 5.285}, "sites": [["Sr", "1a", 0, 0, 0], ["Np", "1d", "1/3", "2/3", 0.5], ["V", "1f", "2/3", "1/3", 0.5], ["O", "6l", 0.3818, 0.0177, 0.2978]], "relaxed_in": "r²SCAN+U (U = 1 eV on Np and 1 eV on V)", "starting_structure": "a calculated one from the Alexandria database"}, "values": {"sites": {"Sr": {"Vzz_1e21_V_per_m2": -3.06, "asymmetry": 0.0, "isotope": "87Sr", "quadrupole_coupling_size_MHz": 22.6, "highest_NQR_line_MHz": 3.76}, "Np": {"Vzz_1e21_V_per_m2": null}, "V": {"Vzz_1e21_V_per_m2": -9.75, "asymmetry": 0.0, "Vzz_axis": "along c", "isotope": "51V", "quadrupole_coupling_size_MHz": 12.3, "highest_NQR_line_MHz": 2.63}, "O": {"Vzz_1e21_V_per_m2": -2.35, "asymmetry": 0.82, "isotope": "17O", "quadrupole_coupling_size_MHz": 1.45, "highest_NQR_line_MHz": 0.397}}}, "ground_state": {"method": "r²SCAN+U", "program": "dft", "energy_above_hull_meV_per_atom": 133, "magnetic_order": "ferromagnetic", "kind_of_order_is_decided_in_this_method": false}, "notes_on_the_results": {"notes": ["In 10²¹ V/m², Vzz comes out as +41.0 (asymmetry 0.00) at Np. That isn't given as a value, since the f shell may be partly filled, and this calculation can't be relied on for which of its orbitals are filled.", "By Löwdin's projections, V's d orbitals hold 3.15 electrons, and dxy + dx²−y² − (dxz + dyz)/2 − dz² is −0.55, with z along the axis of Vzz. These counts move charge from anions to cations, so they compare only between sites with like neighbours, and to about 0.03 electron. A positive imbalance makes Vzz more positive, but uneven p orbitals, which aren't counted, often outweigh it.", "Where the asymmetry is near 1, Vzz's sign and axis say little.", "The remaining notes are on the crystal's structure and ground state.", "The magnetic order is undecided, since the lowest states are too close to rank with confidence.", "The gap depends on the order: in r²SCAN+U and on the same k-points, another state, with opposed spins and no net moment, has a gap that is 0.10 eV wider.", "The electrons with a U may settle in several states, and this is the lowest that a search found in this cell."]}, "run_times": {"this_property": ["r²SCAN+U single point with electric field gradients (9 atoms, 392 k-points, spin-polarised): 99 s on 4 vCPUs (Intel Xeon).", "r²SCAN+U single point (9 atoms, 392 k-points, spin-polarised): 1.8 min on 4 vCPUs (Intel Xeon).", "Together these used 14 vCPU-minutes."]}}